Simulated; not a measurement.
{"formula": "ZrGa3", "space_group": "I4/mmm", "property": "phonon spectrum", "method": {"name": "harmonic phonons by finite displacements in r²SCAN", "program": "The DFT code for the forces and phonopy 4.13 for the interpolation, with our own scripts for the force constants and sums", "known_error": "In our tests on crystals that r²SCAN makes metals without moments, the entropy at 298 K was typically 2% from the measured one and at worst 13% too low (13 crystals), the highest optical frequency at Γ, without any longitudinal shift, typically 4% and at worst 14% (14), and the zone's boundary wasn't tested."}, "notes": ["The force constants are from frozen waves at 10 distinct wavevectors, on a superlattice that is at least 11 Å across.", "The electrons are smeared by 0.15 eV, which weakens any anomaly that comes from the Fermi surface.", "The sums over the modes are given whether or not the crystal survives to each temperature, and leave out anharmonicity, thermal expansion and the electrons' part.", "The k-points can move a metal's low modes far: in our tests a denser mesh raised one by half in one metal, and made a large imaginary one real in another.", "An instability that the Fermi surface causes between the calculated wavevectors could be missed, as could a weak one to a uniform strain.", "The Debye temperature is that of a Debye spectrum with the same mean frequency, and can lie far from the usual one, which rests on the sound waves.", "The dispersion's lines are in the reciprocal axes of the conventional cell, and run from Γ up to the wave that doubles the primitive cell. A point with * is interpolated, which is least sure for the lowest branches, and can make a real mode imaginary.", "Wavevectors q are in the reciprocal axes of the conventional cell."], "values": {"has_imaginary_modes": false, "highest_frequency_cm-1": 255, "optical_frequencies_at_gamma_cm-1": [78, 79, 79, 97, 97, 109, 129, 129, 132, 151, 151, 162, 170, 179, 179, 182, 229, 237, 237, 244, 244], "frequencies_at_zone_boundary_cm-1": {"q = (0, 0, 1)": [52, 52, 56, 56, 83, 89, 100, 100, 109, 123, 130, 130, 133, 150, 150, 169, 181, 181, 190, 234, 238, 238, 246, 246], "q = (1/2, 1/2, 0)": [54, 79, 81, 82, 85, 118, 122, 123, 127, 134, 136, 143, 146, 163, 163, 167, 171, 181, 186, 243, 246, 248, 253, 255], "q = (1/2, 0, 1/2)": [66, 72, 116, 118, 118, 119, 129, 135, 140, 143, 143, 148, 153, 163, 174, 179, 185, 196, 197, 198, 211, 214, 217, 221]}, "dispersion_cm-1": {"(ζ, 0, 0)": {"ζ = 0": [0, 0, 0, 78, 79, 79, 97, 97, 109, 129, 129, 132, 151, 151, 162, 171, 179, 179, 182, 229, 237, 237, 244, 244], "ζ = 1/4*": [52, 72, 81, 100, 100, 102, 113, 124, 126, 135, 140, 142, 143, 154, 161, 163, 174, 174, 202, 219, 222, 233, 233, 236], "ζ = 1/2": [66, 73, 116, 117, 118, 120, 129, 137, 138, 143, 144, 147, 153, 163, 173, 180, 186, 195, 197, 199, 211, 215, 217, 221], "ζ = 3/4*": [68, 69, 82, 89, 99, 111, 115, 129, 131, 135, 140, 143, 143, 146, 154, 170, 171, 175, 202, 220, 224, 234, 234, 234], "ζ = 1": [52, 52, 56, 56, 83, 89, 100, 100, 109, 123, 130, 130, 133, 150, 150, 169, 181, 181, 190, 234, 238, 238, 246, 246]}, "(ζ, ζ, 0)": {"ζ = 0": [0, 0, 0, 78, 79, 79, 97, 97, 109, 129, 129, 132, 151, 151, 162, 171, 179, 179, 182, 229, 237, 237, 244, 244], "ζ = 1/8*": [40, 43, 81, 82, 88, 90, 103, 113, 122, 126, 132, 143, 144, 154, 166, 167, 169, 176, 195, 219, 229, 237, 240, 243], "ζ = 1/4": [64, 72, 75, 88, 114, 116, 120, 125, 128, 134, 139, 140, 163, 163, 165, 167, 185, 187, 190, 191, 221, 232, 243, 246], "ζ = 3/8*": [60, 76, 81, 90, 96, 118, 122, 132, 135, 137, 138, 147, 149, 153, 163, 166, 174, 176, 193, 227, 241, 241, 246, 251], "ζ = 1/2": [54, 79, 81, 82, 85, 118, 122, 123, 127, 134, 136, 143, 146, 163, 163, 167, 171, 181, 186, 243, 246, 248, 253, 255]}, "(0, 0, ζ)": {"ζ = 0": [0, 0, 0, 78, 79, 79, 97, 97, 109, 129, 129, 132, 151, 151, 162, 171, 179, 179, 182, 229, 237, 237, 244, 244], "ζ = 1/4*": [15, 15, 25, 77, 77, 82, 97, 97, 108, 129, 129, 132, 151, 151, 157, 170, 180, 180, 183, 230, 237, 237, 244, 244], "ζ = 1/2": [29, 29, 48, 72, 72, 92, 99, 99, 105, 130, 130, 133, 145, 150, 150, 170, 180, 180, 186, 233, 237, 237, 244, 244], "ζ = 3/4*": [42, 42, 64, 64, 69, 98, 100, 100, 103, 130, 130, 131, 133, 150, 150, 169, 181, 181, 189, 234, 238, 238, 245, 245], "ζ = 1": [52, 52, 56, 56, 83, 89, 100, 100, 109, 123, 130, 130, 133, 150, 150, 169, 181, 181, 190, 234, 238, 238, 246, 246]}}, "density_of_states": {"bin_width_cm-1": 20, "percent_of_modes": [0, 0, 2, 8, 7, 9, 18, 14, 15, 7, 4, 11, 5]}, "mean_frequency_cm-1": 153, "mean_frequency_by_element_cm-1": {"Zr": 180, "Ga": 144}, "debye_temperature_of_the_mean_frequency_K": 293, "widest_gap_cm-1": 0, "zero_point_energy_meV_per_atom": 28.4, "vibrational_free_energy_meV_per_atom": {"50 K": 28, "100 K": 24, "200 K": 4, "298 K": -27, "600 K": -165, "1000 K": -409}, "vibrational_entropy_J_per_K_mol_atoms": {"50 K": 3.2, "100 K": 11.7, "200 K": 25.6, "298 K": 34.9, "600 K": 51.8, "1000 K": 64.5}, "isochoric_heat_capacity_J_per_K_mol_atoms": {"50 K": 7.5, "100 K": 16.8, "200 K": 22.4, "298 K": 23.7, "600 K": 24.6, "1000 K": 24.8}, "isochoric_specific_heat_at_298_K_J_per_g_K": 0.316, "mean_on_site_force_constant_N_per_m": {"Zr": 188, "Ga": 95}, "rms_displacement_along_one_axis_at_298_K_Å": {"Zr": 0.063, "Ga": 0.09}, "rms_displacement_along_one_axis_at_0_K_Å": {"Zr": 0.034, "Ga": 0.044}, "rms_displacement_by_axis_at_298_K_Å": {"Zr": {"c": 0.065, "perpendicular to c": 0.061}, "Ga": {"c": 0.102, "perpendicular to c": 0.084}}}, "structure": {"cell": {"a": 3.951, "c": 17.465}, "sites": [["Zr", "4e", 0, 0, 0.1184], ["Ga", "4c", 0, 0.5, 0], ["Ga", "4d", 0, 0.5, 0.25], ["Ga", "4e", 0, 0, 0.3767]], "relaxed_in": "r²SCAN", "starting_structure": "a calculated one from the Materials Project"}, "ground_state": {"method": "r²SCAN", "program": "dft", "energy_above_hull_meV_per_atom": 0, "magnetic_order": "none"}, "notes_on_the_results": {"notes": ["The zone's boundary is listed only where a wave doubles the cell. The softest mode there has 67% of its kinetic energy on Ga and 33% on Zr, and moves the atoms mostly perpendicular to c. Ga moves furthest.", "The spectrum has no gap wider than 6 cm⁻¹."]}, "run_times": {"this_property": ["r²SCAN single point (8 atoms, 1,024 k-points): 17 s on 4 vCPUs (Intel Xeon).", "r²SCAN single point, 50 runs: from 16 s (8 atoms, 1,024 k-points) to 5.4 min (32 atoms, 256 k-points) on 16 vCPUs, summing to 1.9 h.", "phonopy, phonon spectrum and thermal properties from given force constants (8 atoms): 2 s on 4 vCPUs (Intel Xeon).", "phonopy, phonon density of states from given force constants (8 atoms): 2 s on 4 vCPUs (Intel Xeon).", "phonopy, phonon dispersion from given force constants (8 atoms): 1 s on 4 vCPUs (Intel Xeon).", "Together these used 31 vCPU-hours."]}}